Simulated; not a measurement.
{"formula": "Mg3Sn(CO3)4", "space_group": "R32", "property": "Seebeck coefficient against doping and temperature", "of": {"carriers": "holes"}, "method": {"name": "Boltzmann equation at a constant relaxation time, on HSE06's bands with spin–orbit coupling, as our own script fitted them to its levels and r²SCAN's", "program": "The DFT code and BoltzTraP2 26.3.1", "known_error": "In our only tests with gaps over 1 eV in r²SCAN, on three oxides and TiCoSb, whose gaps reach 2.2 eV, it fell short of all 14 measured coefficients, typically by a third."}, "notes": ["BoltzTraP2 interpolated the bands from 119 k-points that symmetry leaves distinct, and misses further points near the edges by about 1 meV.", "Each mass is that of one parabolic band with as many holes and the same conductivity or Seebeck coefficient.", "The values without an axis are for grains of all orientations side by side.", "While one sign of carrier conducts, the coefficient depends on how the relaxation time changes with energy, and not on its length. The second set of values has scattering in proportion to the density of states, which in doped crystals missed measurements by more, nearly always falling short, and sometimes had the wrong sign.", "Doping only moves the Fermi level in the static crystal's bands, which is crude at 10²¹ per cm³. Phonon drag and polarons are left out, and whether the crystal can be so doped or so heated isn't calculated.", "The remaining notes are on the crystal's structure and ground state.", "The gap in r²SCAN is typically 20 to 30% too narrow, by our tests.", "With spin–orbit coupling a gap in r²SCAN is usually too narrow, so it needn't be nearer the real one than the gap without."], "caution": "Some of these results are doubtful; see the notes after them.", "structure": {"cell": {"a": 9.58, "c": 7.885}, "sites": [["Mg", "9d", 0.5465, 0, 0], ["Sn", "3a", 0, 0, 0], ["C", "3b", 0, 0, 0.5], ["C", "9e", 0.4536, 0, 0.5], ["O", "9e", 0.5884, 0, 0.5], ["O", "9e", 0.8655, 0, 0.5], ["O", "18f", 0.0113, 0.2122, 0.1902]], "relaxed_in": "r²SCAN", "starting_structure": "a calculated one from the Alexandria database"}, "values": {"net_doping_per_cm3": [1e+18, 1e+19, 1e+20, 1e+21], "seebeck_coefficient_microvolt_per_K": {"300 K": [752, 553, 355, 160], "600 K": [798, 599, 401, 200], "900 K": [812, 614, 415, 212]}, "seebeck_coefficient_with_scattering_by_density_of_states_microvolt_per_K": {"300 K": [727, 529, 333, 155], "600 K": [836, 638, 440, 251], "900 K": [873, 675, 476, 279]}, "seebeck_coefficient_by_axis_microvolt_per_K": {"a": {"300 K": [766, 568, 370, 174], "600 K": [811, 612, 414, 213], "900 K": [822, 624, 425, 222]}, "c": {"300 K": [733, 535, 336, 139], "600 K": [776, 578, 379, 178], "900 K": [793, 595, 396, 193]}}, "conductivity_over_relaxation_time_1e18_per_ohm_m_s": {"300 K": [0.0049, 0.049, 0.49, 4.5], "600 K": [0.0039, 0.039, 0.39, 3.7], "900 K": [0.0033, 0.033, 0.33, 3.1]}, "conductivity_over_relaxation_time_by_axis_1e18_per_ohm_m_s": {"a": {"300 K": [0.0041, 0.041, 0.41, 4.0], "600 K": [0.0036, 0.036, 0.36, 3.5], "900 K": [0.0033, 0.033, 0.33, 3.2]}, "c": {"300 K": [0.0066, 0.066, 0.65, 5.6], "600 K": [0.0044, 0.044, 0.44, 3.9], "900 K": [0.0034, 0.034, 0.34, 3.1]}}, "fermi_level_below_the_valence_band_top_eV": {"300 K": [-0.17, -0.11, -0.05, 0.02], "600 K": [-0.39, -0.27, -0.15, -0.02], "900 K": [-0.61, -0.43, -0.25, -0.06]}, "conductivity_mass_in_electron_masses": {"300 K": [5.7, 5.7, 5.8, 6.2], "600 K": [7.2, 7.2, 7.3, 7.7], "900 K": [8.5, 8.5, 8.5, 8.9]}, "seebeck_mass_in_electron_masses": {"300 K": [7.4, 7.4, 7.3, 6.7], "600 K": [5.3, 5.3, 5.2, 4.8], "900 K": [3.9, 3.9, 3.9, 3.6]}, "highest_power_factor_over_relaxation_time_1e10_W_per_m_K2_s": {"300 K": 12, "600 K": 15, "900 K": 14}, "doping_at_that_power_factor_per_cm3": {"300 K": 8e+20, "600 K": 1e+21, "900 K": 1e+21}, "seebeck_coefficient_at_that_power_factor_microvolt_per_K": {"300 K": 179, "600 K": 200, "900 K": 212}, "gap_of_these_bands_eV": 5.01}, "ground_state": {"method": "r²SCAN", "program": "dft", "energy_above_hull_meV_per_atom": 59, "magnetic_order": "none"}, "notes_on_the_results": {"notes": ["The holes are so heavy that they may hop rather than move in bands, which the calculation assumes.", "The bands are r²SCAN's, corrected by a fit to HSE06's own levels at 36 k-points. Near the edges the fit misses a point that is left out of it by about 2 meV, on average.", "The bands have a gap of 5.01 eV, against a gap of 4.18 eV in r²SCAN with spin–orbit coupling.", "Within 0.3 eV of their top, the valence bands have maxima at a point near k = (0.99, 0.01, 0.01) (2 valleys). Here k is in the reciprocal axes of the conventional cell. Valleys with a barrier of under 15 meV between them count as one.", "The highest power factor is sought among the dopings of 10¹⁷ to 10²¹ per cm³ that give the coefficient the carriers' own sign, and leave the Fermi level within 0.5 eV of the gap. At 600 and 900 K it is still rising at one of those limits."]}, "run_times": {"this_property": ["r²SCAN+SOC single point with band energies, 5 runs (20 atoms, 54 k-points): from 8 s (bands at 6 k-points) to 37 s (bands at 57 k-points) on 16 vCPUs, summing to 88 s.", "Gaussian-process model of a hybrid's correction to the bands, 3 runs: 1 to 2 s each on 4 vCPUs (Intel Xeon), summing to 4 s.", "HSE06+SOC single point with band energies, 2 runs (20 atoms, 3×3×3 k-mesh, light settings): 2.7 min (bands at 12 k-points) and 10 min (bands at 18 k-points) on 16 vCPUs.", "BoltzTraP2, band interpolation and Boltzmann transport (20 atoms, 10 bands, 119 irreducible k-points): 6 s on 4 vCPUs (Intel Xeon).", "BoltzTraP2, band interpolation and search for valleys (20 atoms, 10 bands, 119 irreducible k-points): 2 s on 4 vCPUs (Intel Xeon).", "Together these used 3.9 vCPU-hours."]}}